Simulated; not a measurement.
{"formula": "Sr3O2(SO4)", "space_group": "Cmc2_1", "property": "Bader charges", "method": {"name": "r²SCAN, with Bader's analysis of the density", "program": "our DFT code", "known_error": "In our tests on over 100 crystals, our DFT code's and VASP's mean charges of an element differed by 0.01 e in the median, and by about 0.3 e at most, in perchlorates, where our DFT code's match a calculation with all the electrons."}, "notes": ["A Bader charge is not an oxidation state: in a salt it's usually smaller, and in an alloy it also counts how the atoms share the space.", "Our own script averages the atoms' charges, and gives any maximum of the density on a bond between two like atoms of a non-metal or metalloid to those atoms.", "The remaining notes are on the crystal's structure and ground state.", "The gap in r²SCAN is typically 20 to 30% too narrow, by our tests."], "values": {"mean_charges_e": {"Sr": 1.59, "S": 4.05, "O": -1.47}, "mean_basin_volumes_Å3": {"Sr": 19.2, "S": 3.7, "O": 18.1}}, "structure": {"cell": {"a": 9.627, "b": 11.678, "c": 6.05}, "sites": [["Sr", "4a", 0, 0.0882, 0], ["Sr", "8b", 0.2131, 0.3976, 0.002], ["S", "4a", 0, 0.3252, 0.5039], ["O", "4a", 0, 0.2951, 0.7445], ["O", "4a", 0, 0.4517, 0.4792], ["O", "8b", 0.1255, 0.2773, 0.3954], ["O", "8b", 0.163, 0.0012, 0.25]], "relaxed_in": "r²SCAN", "starting_structure": "a calculated one from the Alexandria database"}, "ground_state": {"method": "r²SCAN", "program": "our DFT code", "energy_above_hull_meV_per_atom": 110, "magnetic_order": "none"}, "run_times": {"this_property": ["Our DFT code, r²SCAN single point with Bader charges (20 atoms, 120 k-points): 48 s on 4 vCPUs (AMD EPYC)."]}}